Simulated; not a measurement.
{"formula": "Y2Pt5Zn5", "space_group": "Pmmm", "property": "plasma frequency and Fermi velocity", "method": {"name": "r²SCAN", "program": "The DFT code and BoltzTraP2 26.3.1", "known_error": "In our tests on 28 metals, its plasma frequencies missed the measured ones by 13% in the median and were mostly too high, most of all in the magnets Fe and FeSn, at 1.7 and 2.6 times the measured."}, "notes": ["BoltzTraP2 interpolated the bands from 3029 irreducible k-points. The sums over the Fermi surface are at 300 K, without spin–orbit coupling. The plasma frequency is Drude's, unscreened. All electrons are taken to have one mean free path λ, which isn't calculated. Correlations that make electrons heavier are left out."], "structure": {"cell": {"a": 4.307, "b": 5.206, "c": 9.179}, "sites": [["Y", "1a", 0, 0, 0], ["Y", "1g", 0, 0.5, 0.5], ["Pt", "1d", 0.5, 0, 0.5], ["Pt", "2q", 0, 0, 0.3201], ["Pt", "2r", 0, 0.5, 0.1671], ["Zn", "1f", 0.5, 0.5, 0], ["Zn", "4v", 0.5, 0.2486, 0.2491]], "relaxed_in": "r²SCAN", "starting_structure": "a calculated one from the Alexandria database"}, "values": {"plasma_frequency_eV": 5.0, "rms_fermi_velocity_1e5_m_per_s": 6.33, "resistivity_times_mean_free_path_1e-16_ohm_m2": 13.7, "lowest_plasma_frequency_eV": 4.07, "highest_plasma_frequency_eV": 6.16, "resistivity_times_mean_free_path_along_best_axis_1e-16_ohm_m2": 9.51, "resistivity_times_mean_free_path_along_worst_axis_1e-16_ohm_m2": 19.5}, "ground_state": {"method": "r²SCAN", "program": "dft", "energy_above_hull_meV_per_atom": 32, "magnetic_order": "none"}, "notes_on_the_results": {"notes": ["The plasma frequency is 6.16 eV along a, 4.55 along c and 4.07 along b, with a root mean square of 5.00. On their own k-mesh, these sums have 0.41 states per eV and atom at the Fermi level.", "The resistivity times λ is 9.51 × 10⁻¹⁶ Ω m² along a, 16.1 along c and 19.5 along b, with a harmonic mean of 13.7."]}, "run_times": {"this_property": ["r²SCAN single point with band energies, 11 runs (12 atoms, 252 k-points): from 11 s (bands at 75 k-points) to 37 s (bands at 1,155 k-points) on 16 vCPUs (AMD EPYC), summing to 4.3 min.", "BoltzTraP2, band interpolation and Boltzmann transport, 5 runs (12 atoms): from 4 s (7 bands, 75 irreducible k-points) to 81 s (8 bands, 3,029 irreducible k-points) on 4 vCPUs (AMD EPYC), summing to 1.8 min.", "Together these used 75 vCPU-minutes."]}}